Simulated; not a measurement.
{"formula": "AcVOSe2", "space_group": "C2/m", "property": "band gap", "method": {"name": "HSE06, without phonons or spin–orbit coupling", "program": "dft", "known_error": "In our tests on seven magnetic oxides of Ti or V, HSE06's gap was 0.9 to 2.2 eV wider than the measured one."}, "notes": ["The least direct gap is taken within one spin.", "HSE06 can hold up moments and open a false gap in a compound that is really a metal, as many with one d electron or a mixed valence are.", "HSE06 with spin–orbit coupling isn't set up here for magnets.", "Spin–orbit coupling, which is left out, may change this gap.", "Coordinates of k are in the reciprocal axes of the conventional cell.", "The remaining notes are on the crystal's structure and ground state.", "r²SCAN can give a metal moments that are too large, or that the real one lacks, and can choose the wrong order."], "caution": "The crystal's structure or ground state is in some doubt; see the notes after the results.", "structure": {"cell": {"a": 11.961, "b": 4.006, "c": 8.567, "beta": 90.93}, "sites": [["Ac", "4i", 0.2308, 0, 0.7014], ["V", "2a", 0, 0, 0], ["V", "2d", 0, 0.5, 0.5], ["O", "4i", 0.3398, 0, 0.4443], ["Se", "4i", 0.0437, 0, 0.3032], ["Se", "4i", 0.3658, 0, 0.0355]], "relaxed_in": "r²SCAN", "starting_structure": "a guess, made by putting other elements into another crystal's structure, and relaxing or resizing it with learned potentials"}, "values": {"band_gap_eV": 0.68, "gap_type": "indirect", "valence_top_at": "zone-boundary point k = (0, 0, 0.5)", "conduction_bottom_at": "zone-boundary point k = (0.5, 0.5, 0.5)", "least_direct_gap_eV": 1.18, "least_direct_gap_at": "Γ", "band_gap_with_spin_orbit_eV": null}, "ground_state": {"method": "r²SCAN", "program": "dft", "energy_above_hull_meV_per_atom": 16, "band_gap_eV": 0.0, "band_gap_with_spin_orbit_eV": 0.0, "magnetic_order": "ferromagnetic", "kind_of_order_is_decided_in_this_method": false}, "notes_on_the_results": {"notes": ["Both edges belong to the majority spin.", "The structure was relaxed as a metal's, since r²SCAN leaves it no gap.", "The remaining notes are on the crystal's structure and ground state.", "A distortion to a lower symmetry strains the crystal by up to 0.8% and shifts atoms by up to 0.02 Å, which is averaged out in the structure that is given.", "The ground state's bands, in r²SCAN, touch or overlap only slightly, and that functional can close a real gap."]}, "run_times": {"this_property": ["HSE06 single point with band energies, 2 runs (10 atoms, 96 k-points, bands at 9 k-points, spin-polarised): 3.1 to 3.8 min each on 32 vCPUs (Intel Xeon).", "PBEsol+U single point, 4 runs (10 atoms, 16 k-points, spin-polarised): 10 s to 3.8 min each on 4 vCPUs, summing to 4.7 min.", "PBEsol+U search for the lowest filling of the orbitals (10 atoms, 16 k-points, spin-polarised, light settings): 67 s on 4 vCPUs (AMD EPYC).", "Together these used 4.1 vCPU-hours."]}}